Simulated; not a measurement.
{"formula": "LiUO2(AsO4)·4H2O", "space_group": "P4/n", "property": "a calculation that gave no result", "of": {"calculation": "the study of a defect", "settings": {"put": "vacancy", "on": "H", "light": true}}, "method": {"name": "the study of a defect, for the crystal as relaxed in r²SCAN+rVV10", "program": "VASP 6.6.1"}, "notes": ["The remaining notes are on the crystal's structure and ground state.", "Where empty 5f levels set the gap, that in r²SCAN+rVV10 can be far narrower than a hybrid functional's, and we haven't tested it against measurement.", "With spin–orbit coupling a gap in r²SCAN+rVV10 is usually too narrow, so it needn't be nearer the real one than the gap without."], "caution": "Some of these results are doubtful; see the notes after them.", "structure": {"origin_choice": 2, "cell": {"a": 6.993, "c": 9.052}, "sites": [["Li", "2a", 0.25, 0.75, 0], ["U", "2c", 0.25, 0.25, 0.3889], ["H", "8g", 0.0807, 0.1087, 0.8918], ["H", "8g", 0.0717, 0.8376, 0.2229], ["As", "2b", 0.25, 0.75, 0.5], ["O", "2c", 0.25, 0.25, 0.1914], ["O", "2c", 0.25, 0.25, 0.5863], ["O", "8g", 0.0283, 0.8052, 0.1231], ["O", "8g", 0.0713, 0.6824, 0.6134]], "relaxed_in": "r²SCAN+rVV10", "starting_structure": "a measured one, of the deuterated compound, from the Crystallography Open Database"}, "ground_state": {"method": "r²SCAN+rVV10", "program": "our DFT code", "energy_above_hull_meV_per_atom": 0, "magnetic_order": "none"}, "notes_on_the_results": {"notes": ["Those differ slightly, which adds to the error of any difference between the runs, and can by itself fail a check.", "Its levels aren't settled, since at a charge of +1 and −1 a run didn't finish or didn't settle."]}, "run_times": {"this_calculation": ["Our DFT code, r²SCAN single point (42 atoms, 36 k-points): 28 s on 4 vCPUs (AMD EPYC).", "Our DFT code, r²SCAN single point (42 atoms, 96 k-points): 15 s on 16 vCPUs (AMD EPYC).", "Our DFT code, r²SCAN single point with band energies, 2 runs (42 atoms, 36 k-points): 11 s (bands at 17 k-points) and 15 s (bands at 37 k-points) on 16 vCPUs (AMD EPYC).", "Our DFT code, HSE06 single point (42 atoms, 32 k-points): 2.0 min on 16 vCPUs (AMD EPYC).", "Our DFT code, r²SCAN single point with band energies (42 atoms, 54 k-points, bands at 4 k-points): 10 s on 16 vCPUs (AMD EPYC).", "Our DFT code, r²SCAN DFPT Γ-point phonons, permittivity and Born charges with their ground state (42 atoms, 36 k-points, 144-point k-mesh for the field's response in a reduced basis): 19 min on 16 vCPUs (AMD EPYC).", "pydefect, finite-size charge corrections, 2 runs: 2 to 3 s each on 4 vCPUs."]}}